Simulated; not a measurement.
{"formula": "CrNi5", "space_group": "Cmmm", "property": "relaxed structure and formation energy", "method": {"name": "r²SCAN", "program": "dft", "known_error": "On magnetic metals in our tests, it missed measured formation enthalpies by 0.08 eV per atom and volumes by 2% on average. Its competing phases and elements may have used one too. Put on one zero, their energies agreed within 0.13 meV per atom in nine of ten, but about one magnetic run in fifty ended in another state."}, "notes": ["A learned potential took the relaxation's first steps, and DFT finished it. No distortion of lower symmetry was looked for, except any that an order of spins or orbitals brings, so the crystal may be unstable against one.", "The hull is built from a list of measured and predicted phases of these elements, in the same method. Most of those were relaxed by a learned potential and then loosely by DFT, which in a few left the potential's cell as it was.", "In our tests the cohesive energies of 22 transition metals missed by 0.4 eV per atom on average, and a compound carries its elements' errors in proportion.", "The states at the Fermi level are averaged over about 0.1 eV.", "A label such as Ni1 counts that element's sites, in the structure's order.", "The formation energy is relative to antiferromagnetic bcc Cr and ferromagnetic fcc Ni.", "Our list of phases has no other structure of this formula, so none was compared.", "r²SCAN puts the magnetic metals Cr, Fe and Co too low in energy beside many of their compounds, so one that has been made can seem unstable, most of all where that element is among its competing phases. In our tests, the formation energies of CoSb, Co₂P, Zr₂Co, HfCo₂, FeGe, FeSi and Cr₃Si lay about 0.1 to 0.2 eV per atom above measured ones, but those of Pt's alloys with Cr or Fe (CrPt₃, FePt, FePt₃ and Fe₃Pt) lay about as far below.", "r²SCAN can give a metal moments that are too large, or that the real one lacks, and can choose the wrong order."], "caution": "Some of these results are doubtful; see the notes after them.", "structure": {"cell": {"a": 3.505, "b": 10.517, "c": 3.528}, "sites": [["Cr", "2a", 0, 0, 0], ["Ni", "2c", 0.5, 0, 0.5], ["Ni", "4i", 0, 0.3333, 0], ["Ni", "4j", 0, 0.1688, 0.5]], "relaxed_in": "r²SCAN", "before_relaxation": {"source": "a calculated one from the Alexandria database", "space_group": "Cmmm", "cell": {"a": 3.523, "b": 10.572, "c": 3.537}, "sites": [["Cr", "2a", 0, 0, 0], ["Ni", "2c", 0.5, 0, 0.5], ["Ni", "4i", 0, 0.3361, 0], ["Ni", "4j", 0, 0.1664, 0.5]]}}, "values": {"formation_energy_eV_per_atom": 0.028, "energy_above_hull_meV_per_atom": 28, "cohesive_energy_eV_per_atom": 4.43, "band_gap_eV": 0.0, "states_at_fermi_level_per_eV_per_atom": 1.0, "unenhanced_sommerfeld_coefficient_mJ_per_K2_per_mol_of_atoms": 2.35, "density_g_per_cm3": 8.82, "volume_Å3_per_atom": 10.84, "magnetic_order": "ferromagnetic", "kind_of_order_is_decided_in_this_method": false, "net_moment_μB_per_formula_unit": 5.09, "dimensions_of_bonding": 3, "is_polar": false, "nearest_neighbours_Å": {"Ni–Ni": 2.45, "Cr–Ni": 2.48}, "neighbours": {"Cr": "12 Ni (4 at 2.48, 4 at 2.49 and 4 at 2.50 Å) [cuboctahedron]", "Ni1": "4 Cr at 2.49 Å and 8 Ni at 2.49 Å [cuboctahedron]", "Ni2": "10 Ni (2 at 2.47, 2 at 2.48 and 6 at 2.49 Å) and 2 Cr at 2.48 Å [cuboctahedron]", "Ni3": "10 Ni (2 at 2.45, 2 at 2.47 and 6 at 2.49 Å) and 2 Cr at 2.50 Å [cuboctahedron]"}, "shortest_distances_of_other_pairs_Å": {"Cr–Cr": 3.5}, "lowest_mixture_of_other_formulas": [{"formula": "Ni", "share_of_atoms": 0.833}, {"formula": "Cr", "share_of_atoms": 0.167}], "energy_above_that_mixture_meV_per_atom": 28}, "notes_on_the_results": {"notes": ["The relaxed crystal is itself among the listed phases, one from Alexandria.", "The magnetic order is undecided, since the lowest states are too close to rank with confidence."]}, "run_times": {"relaxation_and_ground_state": ["The learned potential PET-OMat, first guess at the structure, which DFT may not use (6 atoms): 13 s on 4 vCPUs (AMD EPYC).", "r²SCAN single point, 8 runs: from 8 s (6 atoms, 672 k-points, light settings) to 30 s (6 atoms, 1,344 k-points, spin-polarised) on 4 vCPUs, summing to 2.1 min.", "r²SCAN single point, 4 runs (spin-polarised): from 11 s (6 atoms, 1,536 k-points) to 33 s (12 atoms, 768 k-points) on 16 vCPUs (AMD EPYC), summing to 84 s.", "r²SCAN relaxation, 2 runs (spin-polarised): 12 s (6 atoms, 576 k-points, 6 steps) and 28 s (12 atoms, 288 k-points, 5 steps) on 16 vCPUs (AMD EPYC).", "r²SCAN single point, 3 runs (12 atoms, spin-polarised, light settings): from 18 s to 27 s (both of those: 384 k-points) on 16 vCPUs (AMD EPYC), summing to 70 s.", "r²SCAN single point with band energies (6 atoms, 1,536 k-points, bands at 532 k-points, spin-polarised): 18 s on 16 vCPUs (AMD EPYC).", "Together these used 66 vCPU-minutes."]}}